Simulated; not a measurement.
{"formula": "CuNbS3", "space_group": "Pnma", "property": "Seebeck coefficient against doping and temperature", "of": {"carriers": "electrons"}, "method": {"name": "Boltzmann equation at a constant relaxation time, on r²SCAN's bands with spin–orbit coupling", "program": "The DFT code and BoltzTraP2 26.3.1", "known_error": "In our tests on 18 doped crystals with gaps under 1 eV in r²SCAN, it missed 76 measured coefficients by 24 μV/K in the median, and nine in ten by under 100. Our checks add no k-points between the lines that a note describes, so a value can occasionally be off by several times what they show, above all where many bands cross near an edge, as in a supercell."}, "notes": ["The undoped values hang on the gap, and the coefficient above all on the assumption that electrons and holes have the same relaxation time. At 300 K they hold only for a perfect crystal, since a real one's defects can outnumber so few carriers.", "Each mass is that of one parabolic band with as many electrons and the same conductivity or Seebeck coefficient. Those are of the electrons alone, and count the undoped crystal's own among them.", "The values without an axis are for grains of all orientations side by side.", "While one sign of carrier conducts, the coefficient depends on how the relaxation time changes with energy, and not on its length. The second set of values has scattering in proportion to the density of states, which in doped crystals missed measurements by more, nearly always falling short, and sometimes had the wrong sign.", "The highest power factor is sought among the dopings of 10¹⁷ to 10²¹ per cm³ that give the coefficient the carriers' own sign, and leave the Fermi level within 0.5 eV of the gap.", "Doping only moves the Fermi level in the static crystal's bands, which is crude at 10²¹ per cm³. Phonon drag and polarons are left out, and whether the crystal can be so doped or so heated isn't calculated.", "The remaining notes are on the crystal's structure and ground state.", "r²SCAN puts Cu's and Ag's filled d levels too high, so such a compound's gap is typically 0.6 to 1.1 eV too narrow, and can close."], "caution": "Some of these results are doubtful; see the notes after them.", "structure": {"cell": {"a": 9.542, "b": 3.512, "c": 11.926}, "sites": [["Cu", "4c", 0.2287, 0.25, 0.2132], ["Nb", "4c", 0.3944, 0.25, 0.8657], ["S", "4c", 0.277, 0.25, 0.3988], ["S", "4c", 0.4182, 0.25, 0.0986], ["S", "4c", 0.4157, 0.25, 0.6748]], "relaxed_in": "r²SCAN", "starting_structure": "a calculated one from the Open Quantum Materials Database"}, "values": {"net_doping_per_cm3": [1e+18, 1e+19, 1e+20, 1e+21], "seebeck_coefficient_microvolt_per_K": {"300 K": [-636, -438, -245, -75], "600 K": [-1, -410, -317, -132], "900 K": [51, -18, -290, -164]}, "seebeck_coefficient_with_scattering_by_density_of_states_microvolt_per_K": {"300 K": [-588, -391, -205, -68], "600 K": [67, -363, -292, -119], "900 K": [52, -10, -272, -156]}, "seebeck_coefficient_by_axis_microvolt_per_K": {"a": {"300 K": [-610, -412, -214, -25], "600 K": [258, -253, -261, -66], "900 K": [248, 206, -144, -91]}, "b": {"300 K": [-654, -456, -264, -88], "600 K": [-187, -471, -337, -146], "900 K": [-74, -143, -330, -177]}, "c": {"300 K": [-607, -409, -217, -59], "600 K": [-24, -396, -288, -105], "900 K": [132, 63, -246, -133]}}, "conductivity_over_relaxation_time_1e18_per_ohm_m_s": {"300 K": [0.016, 0.16, 1.6, 13], "600 K": [0.088, 0.16, 1.4, 13], "900 K": [0.74, 0.74, 1.5, 12]}, "conductivity_over_relaxation_time_by_axis_1e18_per_ohm_m_s": {"a": {"300 K": [0.015, 0.15, 1.4, 7.5], "600 K": [0.1, 0.12, 0.93, 5.9], "900 K": [0.78, 0.71, 0.84, 4.7]}, "b": {"300 K": [0.029, 0.29, 2.9, 30], "600 K": [0.14, 0.33, 3.0, 30], "900 K": [1.3, 1.4, 3.3, 30]}, "c": {"300 K": [0.0041, 0.041, 0.38, 2.4], "600 K": [0.017, 0.033, 0.28, 2.2], "900 K": [0.15, 0.14, 0.26, 1.9]}}, "undoped_seebeck_coefficient_microvolt_per_K": {"300 K": 194, "600 K": 98, "900 K": 59}, "undoped_seebeck_coefficient_with_scattering_by_density_of_states_microvolt_per_K": {"300 K": 357, "600 K": 154, "900 K": 58}, "undoped_seebeck_coefficient_by_axis_microvolt_per_K": {"a": {"300 K": 512, "600 K": 325, "900 K": 252}, "b": {"300 K": -135, "600 K": -88, "900 K": -66}, "c": {"300 K": null, "600 K": 77, "900 K": 140}}, "undoped_conductivity_over_relaxation_time_1e18_per_ohm_m_s": {"300 K": 0.00027, "600 K": 0.09, "900 K": 0.75}, "undoped_conductivity_over_relaxation_time_by_axis_1e18_per_ohm_m_s": {"a": {"300 K": 0.00041, "600 K": 0.11, "900 K": 0.79}, "b": {"300 K": 0.00035, "600 K": 0.14, "900 K": 1.3}, "c": {"300 K": 5e-05, "600 K": 0.017, "900 K": 0.15}}, "undoped_carriers_of_each_sign_per_cm3": {"300 K": 6700000000000000.0, "600 K": 2.6e+18, "900 K": 2.5e+19}, "fermi_level_above_the_conduction_band_bottom_eV": {"300 K": [-0.13, -0.07, 0.0, 0.11], "600 K": [-0.25, -0.19, -0.07, 0.09], "900 K": [-0.26, -0.24, -0.14, 0.07]}, "conductivity_mass_in_electron_masses": {"300 K": [1.8, 1.8, 1.8, 2.1], "600 K": [2.0, 2.0, 2.0, 2.2], "900 K": [2.2, 2.2, 2.2, 2.3]}, "seebeck_mass_in_electron_masses": {"300 K": [3.0, 3.0, 3.0, 2.6], "600 K": [null, 2.7, 2.7, 2.5], "900 K": [2.5, 2.5, 2.5, 2.3]}, "highest_power_factor_over_relaxation_time_1e10_W_per_m_K2_s": {"300 K": 11, "600 K": 23, "900 K": 33}, "doping_at_that_power_factor_per_cm3": {"300 K": 3e+20, "600 K": 6e+20, "900 K": 1e+21}, "seebeck_coefficient_at_that_power_factor_microvolt_per_K": {"300 K": -160, "600 K": -166, "900 K": -166}, "gap_of_these_bands_eV": 0.51}, "ground_state": {"method": "r²SCAN", "program": "dft", "energy_above_hull_meV_per_atom": 0, "magnetic_order": "none"}, "notes_on_the_results": {"notes": ["The undoped crystal's own electrons and holes change the coefficient by 10 μV/K or more up to 10¹⁹ per cm³ at 600 K and up to 10²⁰ at 900 K, and the second set's often at heavier doping and lower temperature too. Those values, of which some even have their sign reversed, hang on the gap, and on giving electrons and holes the same relaxation time. r²SCAN usually makes a gap too narrow.", "The bands have a gap of 0.51 eV, against a gap of 0.51 eV without spin–orbit coupling.", "Within 0.3 eV of their bottom, the conduction bands have minima at the zone-boundary point k = (0, 0, 0.5) (one valley, shared by 2 bands), at Γ (one valley, 0.12 eV higher) and at Γ (one valley, 0.17 eV higher). Here k is in the reciprocal axes of the conventional cell. Valleys with a barrier of under 15 meV between them count as one. Where two bands cross, the interpolation can make the crossing look like a valley.", "The sums count the calculated bands' states within 1.2 eV of the band edges, with BoltzTraP2's limit on the Fermi function's argument (fd._FD_XMAX) set to 60. For the second set, our script finds the mean squared velocity at each energy in bins of 0.005 meV, on up to eight randomly shifted k-meshes.", "BoltzTraP2 interpolated the bands from 534 k-points that symmetry leaves distinct, and misses further points near the edges by about 1 meV. The crystal's lattice planes lie up to 11.9 Å apart, so each k-point near a band edge was put on a line of 16 across the zone, at right angles to those planes. As a check, the sums were repeated with lines of half as many, and with a Fourier series that is smoother from one line to the next, each time with other random shifts. That changes the given tables of Seebeck coefficients and conductivities by 5% or less, with a coefficient's size taken as at least 86 μV/K and at most 500. Any that it changes by over 5%, or doesn't give, is null, as is an axis's coefficient wherever its conductivity is. So is any mass or power factor that rests on one, or itself changes by over 10%, or whose best doping isn't settled. A Seebeck mass is also null where the coefficient is under 10 μV/K in size."]}, "run_times": {"this_property": ["r²SCAN+SOC single point with band energies, 3 runs (20 atoms, 60 k-points): from 52 s (bands at 28 k-points) to 2.1 min (bands at 78 k-points) on 16 vCPUs (Intel Xeon), summing to 4.4 min.", "r²SCAN+SOC single point with band energies, 2 runs (20 atoms, 60 k-points, bands at 194 k-points): 4.2 to 7.1 min each on 16 vCPUs (Intel Xeon).", "BoltzTraP2, band interpolation and Boltzmann transport, 3 runs (20 atoms, 20 bands): from 17 s (286 irreducible k-points) to 21 s (534 irreducible k-points) on 4 vCPUs (AMD EPYC), summing to 56 s.", "BoltzTraP2, band interpolation and search for valleys (20 atoms, 20 bands, 152 irreducible k-points): 3 s on 4 vCPUs (AMD EPYC).", "Together these used 4.3 vCPU-hours."]}}